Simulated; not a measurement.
{"series": "Core levels of the products of the adsorption of compounds of Al on bare Ru(0001)", "what_changes": "the ligands", "about": "These values are gathered from the members' own records, and the series may have further members that aren't given here. A pair of members is compared in the methods that have both. The methods disagree on it if two put it in opposite orders, each by more than any stated margin, and it's otherwise too close to tell if one is within that margin. Signs are counted likewise. A percentage is null where the mean size is within the margin. Agreement between methods doesn't show that they're right.", "quantities": [{"quantity": "Al 2p3/2 binding energy from the Fermi level, in eV", "methods_and_checks": ["Plane-wave PAW DFT in VASP 6.6.1, as the difference of total energies with and without a core hole, corrected on a surface for the hole's periodic images. Each functional takes the same structure, which r²SCAN+rVV10 in our DFT code relaxed, mostly from a learned potential's proposal. Each element's binding energies are tied to one measured line, so the functionals' agreement on their size shows little, and it's their changes between members that test them. The runs have a frozen core, and on our test molecules r²SCAN's 2p shifts of Al, Si, P and S were on average 6 to 7% larger than all-electron PySCF's, by up to 0.6 eV, and some metals' were off by as large a share or more. A small shift whose initial- and final-state parts nearly cancel can be off by a larger one. A member with unlike atoms of an element gives the sort that its note names. Unless the quantity names an element, that atom can be of another element from one member to the next, as the one that binds comes first. Outside metals each face has its own zero, its vacuum level, so a change of binding energy between faces includes that of their potentials, and spectra wouldn't show it as it stands. Members can differ in their site and coverage, and their own records have the known errors."], "members": [{"member": "AlCl3", "note": "2p3/2 of Al in AlCl2, bonded to 2 Cl, and to 3 Ru of the surface; its sort is unchecked against measurements", "r²SCAN": 72.99, "RPBE": 72.99, "PBEsol": 72.97}, {"member": "AlMeCl2", "note": "2p3/2 of Al in CH3AlCl, bonded to C and Cl, and to 3 Ru of the surface; its sort is unchecked against measurements", "r²SCAN": 72.42, "RPBE": 72.48, "PBEsol": 72.47}, {"member": "AlHMe2", "note": "2p3/2 of Al in CH4Al, bonded to H and C, and to 3 Ru of the surface; its sort is unchecked against measurements", "r²SCAN": 72.2, "RPBE": 72.27, "PBEsol": 72.28}, {"member": "AlMe2Cl", "note": "2p3/2 of Al in CH3Al, bonded to C, and to 3 Ru of the surface; its sort is unchecked against measurements", "r²SCAN": 72.16, "RPBE": 72.24, "PBEsol": 72.28}, {"member": "AlMe3", "note": "2p3/2 of Al in CH3Al, bonded to C, and to 3 Ru of the surface; its sort is unchecked against measurements", "r²SCAN": 72.16, "RPBE": 72.24, "PBEsol": 72.28}, {"member": "AlMe2(OiPr)", "note": "2p3/2 of Al in C4H10AlO, bonded to O and C, and to 2 Ru of the surface; its sort is unchecked against measurements", "r²SCAN": 72.5, "RPBE": 72.56, "PBEsol": 72.54}], "agreement": {"margin": 0.1, "all methods": {"on_each_member's_sign": {"agree": 6, "disagree": 0}, "on_each_pair's_order": {"agree": 11, "disagree": 0, "too_close_to_tell": 4}}, "RPBE against r²SCAN": {"on_each_member's_sign": {"agree": 6, "disagree": 0}, "on_each_pair's_order": {"agree": 11, "disagree": 0, "too_close_to_tell": 4}, "mean_difference": 0.0583, "mean_absolute_difference_as_percent_of_the_mean_size": 0.1, "mean_absolute_difference_in_changes_between_members_as_percent_of_their_mean_size": 8.7}, "PBEsol against r²SCAN": {"on_each_member's_sign": {"agree": 6, "disagree": 0}, "on_each_pair's_order": {"agree": 11, "disagree": 0, "too_close_to_tell": 4}, "mean_difference": 0.065, "mean_absolute_difference_as_percent_of_the_mean_size": 0.1, "mean_absolute_difference_in_changes_between_members_as_percent_of_their_mean_size": 18.0}}}, {"quantity": "shift of the named atom's line from the free molecule's, in eV", "methods_and_checks": ["Plane-wave PAW DFT in VASP 6.6.1, as the difference of total energies with and without a core hole, corrected on a surface for the hole's periodic images. Each functional takes the same structure, which r²SCAN+rVV10 in our DFT code relaxed, mostly from a learned potential's proposal. Each element's binding energies are tied to one measured line, so the functionals' agreement on their size shows little, and it's their changes between members that test them. The runs have a frozen core, and on our test molecules r²SCAN's 2p shifts of Al, Si, P and S were on average 6 to 7% larger than all-electron PySCF's, by up to 0.6 eV, and some metals' were off by as large a share or more. A small shift whose initial- and final-state parts nearly cancel can be off by a larger one. A member with unlike atoms of an element gives the sort that its note names. Unless the quantity names an element, that atom can be of another element from one member to the next, as the one that binds comes first. Outside metals each face has its own zero, its vacuum level, so a change of binding energy between faces includes that of their potentials, and spectra wouldn't show it as it stands. Members can differ in their site and coverage, and their own records have the known errors."], "members": [{"member": "AlCl3", "note": "2p3/2 of Al in AlCl2, bonded to 2 Cl, and to 3 Ru of the surface; counted from free AlCl3's Al bonded to 3 Cl; its sort is unchecked against measurements", "r²SCAN": -4.61, "RPBE": -4.53, "PBEsol": -4.27}, {"member": "AlMeCl2", "note": "2p3/2 of Al in CH3AlCl, bonded to C and Cl, and to 3 Ru of the surface; counted from free AlMeCl2's Al bonded to C and 2 Cl; its sort is unchecked against measurements", "r²SCAN": -4.07, "RPBE": -4.01, "PBEsol": -3.74}, {"member": "AlHMe2", "note": "2p3/2 of Al in CH4Al, bonded to H and C, and to 3 Ru of the surface; counted from free AlHMe2's Al bonded to H and 2 C; its sort is unchecked against measurements", "r²SCAN": -2.55, "RPBE": -2.61, "PBEsol": -2.32}, {"member": "AlMe2Cl", "note": "2p3/2 of Al in CH3Al, bonded to C, and to 3 Ru of the surface; counted from free AlMe2Cl's Al bonded to 2 C and Cl; its sort is unchecked against measurements", "r²SCAN": -3.24, "RPBE": -3.23, "PBEsol": -2.91}, {"member": "AlMe3", "note": "2p3/2 of Al in CH3Al, bonded to C, and to 3 Ru of the surface; counted from free AlMe3's Al bonded to 3 C; its sort is unchecked against measurements", "r²SCAN": -2.13, "RPBE": -2.17, "PBEsol": -1.86}, {"member": "AlMe2(OiPr)", "note": "2p3/2 of Al in C4H10AlO, bonded to O and C, and to 2 Ru of the surface; counted from free AlMe2(OiPr)'s Al bonded to O and 2 C; its sort is unchecked against measurements", "r²SCAN": -1.89, "RPBE": -1.92, "PBEsol": -1.66}], "agreement": {"margin": 0.1, "all methods": {"on_each_member's_sign": {"agree": 6, "disagree": 0}, "on_each_pair's_order": {"agree": 15, "disagree": 0}}, "RPBE against r²SCAN": {"on_each_member's_sign": {"agree": 6, "disagree": 0}, "on_each_pair's_order": {"agree": 15, "disagree": 0}, "mean_difference": 0.00333, "mean_absolute_difference_as_percent_of_the_mean_size": 1.5, "mean_absolute_difference_in_changes_between_members_as_percent_of_their_mean_size": 5.2}, "PBEsol against r²SCAN": {"on_each_member's_sign": {"agree": 6, "disagree": 0}, "on_each_pair's_order": {"agree": 15, "disagree": 0}, "mean_difference": 0.288, "mean_absolute_difference_as_percent_of_the_mean_size": 9.4, "mean_absolute_difference_in_changes_between_members_as_percent_of_their_mean_size": 4.5}}}, {"quantity": "Cl 2p3/2 binding energy from the Fermi level, in eV", "methods_and_checks": ["Plane-wave PAW DFT in VASP 6.6.1, as the difference of total energies with and without a core hole, corrected on a surface for the hole's periodic images. Each functional takes the same structure, which r²SCAN+rVV10 in our DFT code relaxed, mostly from a learned potential's proposal. Each element's binding energies are tied to one measured line, so the functionals' agreement on their size shows little, and it's their changes between members that test them. The runs have a frozen core, and on our test molecules r²SCAN's 2p shifts of Al, Si, P and S were on average 6 to 7% larger than all-electron PySCF's, by up to 0.6 eV, and some metals' were off by as large a share or more. A small shift whose initial- and final-state parts nearly cancel can be off by a larger one. A member with unlike atoms of an element gives the sort that its note names. Unless the quantity names an element, that atom can be of another element from one member to the next, as the one that binds comes first. Outside metals each face has its own zero, its vacuum level, so a change of binding energy between faces includes that of their potentials, and spectra wouldn't show it as it stands. Members can differ in their site and coverage, and their own records have the known errors."], "members": [{"member": "AlCl3", "note": "2p3/2 of Cl, bonded to 3 Ru of the surface; its sort is unchecked against measurements", "r²SCAN": 198.8, "RPBE": 198.88, "PBEsol": 198.93}, {"member": "AlMeCl2", "note": "2p3/2 of Cl, bonded to 3 Ru of the surface; its sort is unchecked against measurements", "r²SCAN": 198.83, "RPBE": 198.9, "PBEsol": 198.95}, {"member": "AlMe2Cl", "note": "2p3/2 of Cl, bonded to 3 Ru of the surface; its sort is unchecked against measurements", "r²SCAN": 198.89, "RPBE": 198.96, "PBEsol": 199.01}], "agreement": {"margin": 0.1, "all methods": {"on_each_member's_sign": {"agree": 3, "disagree": 0}, "on_each_pair's_order": {"agree": 0, "disagree": 0, "too_close_to_tell": 3}}, "RPBE against r²SCAN": {"on_each_member's_sign": {"agree": 3, "disagree": 0}, "on_each_pair's_order": {"agree": 0, "disagree": 0, "too_close_to_tell": 3}, "mean_difference": 0.0733, "mean_absolute_difference_as_percent_of_the_mean_size": 0.0, "mean_absolute_difference_in_changes_between_members_as_percent_of_their_mean_size": null}, "PBEsol against r²SCAN": {"on_each_member's_sign": {"agree": 3, "disagree": 0}, "on_each_pair's_order": {"agree": 0, "disagree": 0, "too_close_to_tell": 3}, "mean_difference": 0.123, "mean_absolute_difference_as_percent_of_the_mean_size": 0.1, "mean_absolute_difference_in_changes_between_members_as_percent_of_their_mean_size": null}}}, {"quantity": "shift from the substrate's own line, of a surface atom that the species has changed, in eV", "methods_and_checks": ["Plane-wave PAW DFT in VASP 6.6.1, as the difference of total energies with and without a core hole, corrected on a surface for the hole's periodic images. Each functional takes the same structure, which r²SCAN+rVV10 in our DFT code relaxed, mostly from a learned potential's proposal. Each element's binding energies are tied to one measured line, so the functionals' agreement on their size shows little, and it's their changes between members that test them. The runs have a frozen core, and on our test molecules r²SCAN's 2p shifts of Al, Si, P and S were on average 6 to 7% larger than all-electron PySCF's, by up to 0.6 eV, and some metals' were off by as large a share or more. A small shift whose initial- and final-state parts nearly cancel can be off by a larger one. A member with unlike atoms of an element gives the sort that its note names. Unless the quantity names an element, that atom can be of another element from one member to the next, as the one that binds comes first. Outside metals each face has its own zero, its vacuum level, so a change of binding energy between faces includes that of their potentials, and spectra wouldn't show it as it stands. Members can differ in their site and coverage, and their own records have the known errors."], "members": [{"member": "AlCl3", "note": "3d5/2 of surface Ru bonded to 9 Ru, and to Cl of the species; its sort is unchecked against measurements", "r²SCAN": -0.26, "RPBE": -0.25, "PBEsol": -0.22}, {"member": "AlMeCl2", "note": "3d5/2 of surface Ru bonded to 9 Ru, and to Cl and Al of the species; its sort is unchecked against measurements", "r²SCAN": -0.2, "RPBE": -0.19, "PBEsol": -0.17}, {"member": "AlHMe2", "note": "3d5/2 of surface Ru bonded to 9 Ru, and to C of the species; its sort is unchecked against measurements", "r²SCAN": -0.22, "RPBE": -0.21, "PBEsol": -0.18}, {"member": "AlMe2Cl", "note": "3d5/2 of surface Ru bonded to 9 Ru, and to C of the species; its sort is unchecked against measurements", "r²SCAN": -0.21, "RPBE": -0.2, "PBEsol": -0.18}, {"member": "AlMe3", "note": "3d5/2 of surface Ru bonded to 9 Ru, and to C of the species; its sort is unchecked against measurements", "r²SCAN": -0.26, "RPBE": -0.25, "PBEsol": -0.23}, {"member": "AlMe2(OiPr)", "note": "3d5/2 of surface Ru bonded to 9 Ru, and to O of the species; its sort is unchecked against measurements", "r²SCAN": -0.07, "RPBE": -0.07, "PBEsol": -0.05}], "agreement": {"margin": 0.1, "all methods": {"on_each_member's_sign": {"agree": 5, "disagree": 0, "too_close_to_tell": 1}, "on_each_pair's_order": {"agree": 5, "disagree": 0, "too_close_to_tell": 10}}, "RPBE against r²SCAN": {"on_each_member's_sign": {"agree": 5, "disagree": 0, "too_close_to_tell": 1}, "on_each_pair's_order": {"agree": 5, "disagree": 0, "too_close_to_tell": 10}, "mean_difference": 0.00833, "mean_absolute_difference_as_percent_of_the_mean_size": 4.1, "mean_absolute_difference_in_changes_between_members_as_percent_of_their_mean_size": null}, "PBEsol against r²SCAN": {"on_each_member's_sign": {"agree": 5, "disagree": 0, "too_close_to_tell": 1}, "on_each_pair's_order": {"agree": 5, "disagree": 0, "too_close_to_tell": 10}, "mean_difference": 0.0317, "mean_absolute_difference_as_percent_of_the_mean_size": 15.6, "mean_absolute_difference_in_changes_between_members_as_percent_of_their_mean_size": null}}}, {"quantity": "C 1s binding energy from the Fermi level, in eV", "methods_and_checks": ["Plane-wave PAW DFT in VASP 6.6.1, as the difference of total energies with and without a core hole, corrected on a surface for the hole's periodic images. Each functional takes the same structure, which r²SCAN+rVV10 in our DFT code relaxed, mostly from a learned potential's proposal. Each element's binding energies are tied to one measured line, so the functionals' agreement on their size shows little, and it's their changes between members that test them. The runs have a frozen core, and on our test molecules r²SCAN's 2p shifts of Al, Si, P and S were on average 6 to 7% larger than all-electron PySCF's, by up to 0.6 eV, and some metals' were off by as large a share or more. A small shift whose initial- and final-state parts nearly cancel can be off by a larger one. A member with unlike atoms of an element gives the sort that its note names. Unless the quantity names an element, that atom can be of another element from one member to the next, as the one that binds comes first. Outside metals each face has its own zero, its vacuum level, so a change of binding energy between faces includes that of their potentials, and spectra wouldn't show it as it stands. Members can differ in their site and coverage, and their own records have the known errors."], "members": [{"member": "AlMeCl2", "note": "1s of C in CH3AlCl, bonded to 3 H and Al; its sort is unchecked against measurements", "r²SCAN": 282.95, "RPBE": 283.08, "PBEsol": 283.04}, {"member": "AlHMe2", "note": "1s of C in CH3, bonded to 3 H, and to 3 Ru of the surface; its sort is unchecked against measurements", "r²SCAN": 284.08, "RPBE": 284.16, "PBEsol": 284.22}, {"member": "AlMe2Cl", "note": "1s of C in CH3, bonded to 3 H, and to 3 Ru of the surface; its sort is unchecked against measurements", "r²SCAN": 284.11, "RPBE": 284.19, "PBEsol": 284.24}, {"member": "AlMe3", "note": "1s of C in CH3, bonded to 3 H, and to 3 Ru of the surface; its sort is unchecked against measurements", "r²SCAN": 284.18, "RPBE": 284.25, "PBEsol": 284.3}, {"member": "AlMe2(OiPr)", "note": "1s of C in CH3, bonded to 3 H, and to 3 Ru of the surface; its sort is unchecked against measurements", "r²SCAN": 284.15, "RPBE": 284.22, "PBEsol": 284.27}], "agreement": {"margin": 0.1, "all methods": {"on_each_member's_sign": {"agree": 5, "disagree": 0}, "on_each_pair's_order": {"agree": 4, "disagree": 0, "too_close_to_tell": 6}}, "RPBE against r²SCAN": {"on_each_member's_sign": {"agree": 5, "disagree": 0}, "on_each_pair's_order": {"agree": 4, "disagree": 0, "too_close_to_tell": 6}, "mean_difference": 0.086, "mean_absolute_difference_as_percent_of_the_mean_size": 0.0, "mean_absolute_difference_in_changes_between_members_as_percent_of_their_mean_size": 5.1}, "PBEsol against r²SCAN": {"on_each_member's_sign": {"agree": 5, "disagree": 0}, "on_each_pair's_order": {"agree": 4, "disagree": 0, "too_close_to_tell": 6}, "mean_difference": 0.12, "mean_absolute_difference_as_percent_of_the_mean_size": 0.0, "mean_absolute_difference_in_changes_between_members_as_percent_of_their_mean_size": 4.3}}}]}